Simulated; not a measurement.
{"formula": "KBSe4", "space_group": "C2/c", "property": "band gap", "method": {"name": "HSE06, without phonons or spin–orbit coupling, but for the values that name the coupling", "program": "dft", "known_error": "In our tests on 150 semiconductors to which it gave 1 to 4 eV, HSE06 missed the measured gap by 0.3 eV on average, and was up to about 1 eV too narrow in ionic ones."}, "notes": ["HSE06's band edges were sought on its k-mesh, at points where the ground state's bands lie at or near their edges, and where its own levels pointed to a narrower gap. So a place that symmetry doesn't fix is usually taken from those bands, and is only rough.", "Coordinates of k are in the reciprocal axes of the conventional cell."], "values": {"band_gap_eV": 2.12, "gap_type": "indirect", "valence_top_at": "Γ", "conduction_bottom_at": "zone-boundary point k = (0, 1, 0)", "least_direct_gap_eV": 2.2, "least_direct_gap_at": "near k = (0, 0.5, 0)", "band_gap_with_spin_orbit_eV": 2.12}, "structure": {"cell": {"a": 7.373, "b": 14.198, "c": 7.406, "beta": 121.86}, "sites": [["K", "4e", 0, 0.1513, 0.25], ["B", "4e", 0, 0.4632, 0.25], ["Se", "8f", 0.1239, 0.3664, 0.1371], ["Se", "8f", 0.257, 0.4615, 0.9692]], "relaxed_in": "r²SCAN+rVV10", "starting_structure": "a calculated one from the Alexandria database"}, "ground_state": {"method": "r²SCAN+rVV10", "program": "dft", "energy_above_hull_meV_per_atom": 48, "band_gap_eV": 1.45, "magnetic_order": "none"}, "notes_on_the_results": {"notes": ["Spin–orbit coupling doesn't change the gap in r²SCAN on this structure, and so is taken not to change HSE06's."]}, "run_times": {"this_property": ["HSE06 single point with band energies (12 atoms, 48 k-points, bands at 4 k-points): 38 s on 16 vCPUs (Intel Xeon).", "r²SCAN single point, 2 runs (12 atoms): 10 s (36 k-points) and 28 s (120 k-points) on 4 vCPUs (Intel Xeon).", "r²SCAN single point with band energies (12 atoms, 36 k-points, bands at 64 k-points): 9 s on 16 vCPUs (Intel Xeon).", "r²SCAN single point with band energies (12 atoms, 36 k-points, bands at 19 k-points): 21 s on 4 vCPUs (Intel Xeon).", "r²SCAN+SOC single point with band energies (12 atoms, 36 k-points, with a search for the band edges over many further k-points): 13 s on 16 vCPUs (Intel Xeon).", "Together these used 20 vCPU-minutes.", "Of these, the runs added for a study of the band edges with spin–orbit coupling (methods run: r²SCAN, r²SCAN+SOC) used 9.8 vCPU-minutes.", "A calculation may also rest on runs that weren't added for it."]}}